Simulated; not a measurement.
{"formula": "TbBi2O4Br", "space_group": "P4/mmm", "property": "point defect", "of": {"defect": "N on O's site"}, "method": {"name": "DD-RSH-CAM supercell at one k-point, with the atoms held where r²SCAN left them after a search in PBEsol, and corrected for its size", "program": "VASP 6.6.1, with our DFT code for the band gap and the permittivities, and pydefect 0.10.1 for the correction", "known_error": "Four deep acceptors' levels were 0.4 to 1.2 eV deeper than measured."}, "notes": ["Charges from +3 to −1 were calculated, in a supercell of 64 atoms whose images lie 11.0 Å apart. There, at one mean-value k-point, away from Γ, VASP relaxed 16 defect structures with PBEsol, and then, with r²SCAN, the best at each charge that the defect held. A relaxation stops, often at its first step in the second functional, once it is predicted to gain under 4 meV more in the first or 8 meV in the second, and that gain is counted. One that runs out of steps may have up to 50 meV left. The size correction (after Kumagai and Oba) uses a static permittivity of 16 to 28 by axis.", "A real Tb ion may take a hole itself, and turn tetravalent, so a state or level that has holes on other atoms may not be real.", "Each charge's spin was chosen at a k-point that splits degenerate levels, and in PBEsol unless another came close there, so a higher one may be the true one. Only the nearest neighbours are listed, so longer bonds may be left out.", "In our tests on nine oxides of Zn, Cd or main-group metals, DD-RSH-CAM's gap was always wider than the measured one, by 0.7 eV on average. So this gap may be too wide, and levels may lie nearer one edge or both than is given.", "The remaining notes are on the crystal's structure and ground state.", "Tb is calculated as trivalent, with its 4f electrons held in the core, so their moment and levels are left out. Its PAW file is pslibrary's, regenerated with an added f projector that was set by agreement with VASP.", "Tb's filled 4f level can really lie above the anions' bands, and narrow the gap greatly.", "The gap in r²SCAN is typically 20 to 30% too narrow, by our tests.", "With spin–orbit coupling a gap in r²SCAN is usually too narrow, so it needn't be nearer the real one than the gap without.", "The ground state's values with spin–orbit coupling are our DFT code's without it, plus the changes that VASP finds in r²SCAN, since our DFT code can't add it with our PAW files that hold 4f electrons in the core."], "caution": "Some of these results are doubtful; see the notes after them.", "structure": {"cell": {"a": 3.886, "c": 9.265}, "sites": [["Tb", "1a", 0, 0, 0], ["Bi", "2h", 0.5, 0.5, 0.2683], ["O", "4i", 0, 0.5, 0.1497], ["Br", "1b", 0, 0, 0.5]], "relaxed_in": "r²SCAN", "starting_structure": "a measured one from the Crystallography Open Database"}, "values": {"host_band_gap_eV": 2.84, "stable_charges": null, "transition_levels": [{"charges": "+3/+2", "above_valence_band_eV": 1.49, "below_conduction_band_eV": 1.35}, {"charges": "+2/-1", "above_valence_band_eV": null, "below_conduction_band_eV": null}]}, "ground_state": {"method": "r²SCAN", "program": "our DFT code", "energy_above_hull_meV_per_atom": 0, "magnetic_order_without_4f_moments": "none"}, "notes_on_the_results": {"notes": ["VASP then ran DD-RSH-CAM on five of the defect's structures and on the perfect cell, with the atoms held. Those are the states that were stable in r²SCAN or might become so, and the hybrid hasn't tested any other charge. The valence-band top is the perfect cell's highest level, moved by r²SCAN's step from its k-point to the true top, and the gap of 2.8 eV is DD-RSH-CAM's by our DFT code. These values leave out spin–orbit coupling, which narrows the ground state's gap by 0.18 eV. The 4f electrons of Tb are held in the core, so any band edge, level or trapping that they would bring is left out. DD-RSH-CAM's share of exact exchange falls from 100% at short range to 19% at long range, which is the inverse of the crystal's electronic permittivity, and is half way between at 0.4 Å.", "The study in r²SCAN has these doubts. The closed shell at a charge of +1 came out unstable beside a stable open one, from whose structure it wasn't started. So a lower form or spin of it may have been missed, and its energy and levels aren't settled. That charge may be the lowest in mid-gap, so the energy there isn't settled. The hybrid ran only on its structures, so a level beside a charge of +1 isn't settled here either.", "As the Fermi level rises through the gap, the defect's charge seems to go from +3 to +2, then −1. (+3/+2) lies 1.49 eV above the valence-band top and 1.35 eV below the conduction-band bottom. (+2/−1) isn't settled, and came out 1.76 eV above the valence-band top and 1.08 eV below the conduction-band bottom. It takes more than one electron at once (negative U), and there the charge +1 lies 0.35 eV higher and 0 lies 0.11 eV higher.", "Counting from the valence-band top, the study from r²SCAN's energies, in HSE06's gap of 2.3 eV, has (+3/+2) at 0.93 eV; (+2/0) at 1.12 eV; (0/−1) at 1.26 eV. That puts (+3/+2) 1.34 eV, (+2/0) 1.16 eV and (0/−1) 1.01 eV below HSE06's conduction-band bottom. Not all of that study's levels are settled.", "At a charge of −1, it has 2 Bi at 2.16 Å and 2 Tb at 2.35 Å, where O had 2 Bi at 2.23 Å and 2 Tb at 2.39 Å. At a charge of +2, with one unpaired electron and 66% of the atoms' spin on one N, it has 1 O at 1.35 Å, 1 Bi at 2.21 Å and 1 Tb at 2.37 Å, where O had 2 Bi at 2.23 Å and 2 Tb at 2.39 Å (of which 1 Tb is now 3.65 Å away and 1 Bi is now 3.56 Å away), and lies 1.5 Å off the site. At a charge of +3, with two unpaired electrons and 86% of the atoms' spin on one N and one O, it has 1 O at 1.27 Å, 1 Bi at 2.34 Å and 1 Tb at 2.52 Å, where O had 2 Bi at 2.23 Å and 2 Tb at 2.39 Å (of which 1 Tb is now 3.72 Å away and 1 Bi is now 3.49 Å away), and lies 1.5 Å off the site, and one Bi atom has moved 0.8 Å away from the defect's site.", "At a charge of +3, DD-RSH-CAM leaves a force of 1.7 eV/Å, net of any in the perfect cell, on an atom, so that state might gain up to some tenths of an eV by relaxing.", "The remaining notes are on the crystal's structure and ground state.", "The ground state's band edges weren't searched for again with spin–orbit coupling, so its gap with that may be too wide."]}, "run_times": {"this_property": ["Our DFT code, r²SCAN DFPT permittivity and Born charges with their ground state (8 atoms, 100 k-points, 400-point k-mesh for the field's response in a reduced basis, 1,176-point k-mesh for the sum of the electric susceptibility): 2.1 min on 4 vCPUs (AMD EPYC).", "Our DFT code, RPA@r²SCAN dielectric matrix at one q-point with its ground state (8 atoms, 4 k-points, 1,256 empty bands, 150 eV screening cutoff): 25 s on 16 vCPUs (Intel Xeon).", "Our DFT code, DD-RSH-CAM single point (8 atoms, 72 k-points): 39 s on 16 vCPUs (Intel Xeon).", "Our DFT code, DD-RSH-CAM's screened stand-in single point with band energies (8 atoms, 72 k-points, bands at 2 k-points): 68 s on 16 vCPUs (Intel Xeon).", "Our DFT code, r²SCAN single point, 2 runs (8 atoms): 11 s (72 k-points) and 13 s (256 k-points) on 4 vCPUs (Intel Xeon).", "Our DFT code, HSE06 single point with band energies (8 atoms, 72 k-points, bands at 2 k-points): 33 s on 16 vCPUs (Intel Xeon).", "Our DFT code, r²SCAN single point with band energies (8 atoms, 128 k-points, bands at 4 k-points): 14 s on 4 vCPUs (Intel Xeon).", "Our DFT code, r²SCAN DFPT Γ-point phonons, permittivity and Born charges with their ground state (8 atoms, 100 k-points, 400-point k-mesh for the field's response in a reduced basis, 1,176-point k-mesh for the sum of the electric susceptibility): 80 s on 16 vCPUs (AMD EPYC).", "pydefect, finite-size charge corrections, 21 runs: 1 to 3 s each on 4 vCPUs (AMD EPYC), summing to 42 s.", "Its runs, timed or not, include those on the perfect crystal, and the semilocal search for the defect's structures."]}}